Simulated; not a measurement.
{"formula": "Ir2ZnB", "space_group": "P6_3/mmc", "property": "Mössbauer parameters", "of": {"nucleus": "193Ir"}, "method": {"name": "r²SCAN", "program": "dft", "known_error": "In our tests its isomer shifts missed 7 measured ones by 0.12 mm/s on average, of a range of 2.5, but none was in an alloy."}, "notes": ["The parameters are for atoms at rest. They are calculated with harder PAW data than usual. Velocities are for the γ ray of 73 keV.", "The isomer shift is against Ir metal, from the density at the nucleus by a straight line that is fitted to the measured shifts of 7 sites. So few sites make the known error itself unsure, and five of them are complex ions, which we calculated in salts of our own choice. We have compared this nucleus's splitting with measurement in only one oxide, where they agreed.", "Spin–orbit coupling is left out, which can move the gradients at and beside Ir. In our tests it moved some heavy elements' by next to nothing, and Bi's in Bi₂Se₃ by over half."], "caution": "Some of these results are doubtful; see the notes after them.", "values": {"sites": {"Ir": {"isomer_shift_mm_per_s": -0.38, "quadrupole_splitting_mm_per_s": null}}}, "structure": {"cell": {"a": 2.793, "c": 14.513}, "sites": [["Ir", "4f", "1/3", "2/3", 0.1492], ["Zn", "2a", 0, 0, 0], ["B", "2b", 0, 0, 0.25]], "relaxed_in": "r²SCAN", "starting_structure": "a calculated one from the Open Quantum Materials Database"}, "ground_state": {"method": "r²SCAN", "program": "dft", "energy_above_hull_meV_per_atom": 23, "magnetic_order": "none"}, "notes_on_the_results": {"notes": ["At Ir the quadrupole splitting comes out as 0.06 mm/s in size. That isn't given as a value, since a coarser mesh of k-points changes it by 0.16 mm/s.", "The remaining notes are on the crystal's structure and ground state.", "Another structure of this formula, one from Alexandria in space group Cmcm, lies 17 meV per atom below the crystal."]}, "run_times": {"this_property": ["r²SCAN single point with electric field gradients (8 atoms, 5,046 k-points, 800 eV cutoff): 44 s on 16 vCPUs (AMD EPYC).", "r²SCAN single point with electric field gradients (8 atoms, 2,645 k-points, 800 eV cutoff): 74 s on 4 vCPUs (AMD EPYC).", "Together these used 17 vCPU-minutes."]}}